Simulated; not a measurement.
{"fragment": "Al(CH3)2Cl", "formula": "AlC2H6Cl", "covered_by": "PF3*, 3 in the cell, or 2.9 a nm²", "face": "IrAl(110)", "about": "Part of a network of reactions for the thermal atomic layer deposition of IrAl on itself. The slab was cut from the crystal at rev-vdW-DF2's lattice (a = 3.006 Å), and is 6.5 Å thick, with its lowest 50% of atoms held and Al and Ir outermost. In rev-vdW-DF2 it had the lowest surface energy, by only 1 to 3%, of 8 endings of 5 low-index faces that aren't polar, each in its smallest cell, at chemical potentials midway between those of the film's equilibria with its two neighbouring solids. In rev-vdW-DF2's tests of this slab with Cl, CO and an adatom, a finer k-mesh than the energies' moved an energy of adsorption by up to 0.04 eV (2.2%), a wider cell (where the site was the same) by 0.02 eV (1.0%), and more held layers by 0.08 eV (4.1%), where the percentages are of those energies' mean size.", "method": "Plane-wave PAW DFT in our DFT code. rev-vdW-DF2 made the structures and vibrations, from starts that learned potentials proposed, and r²SCAN+rVV10, optB88-vdW and RPBE are single points on those structures. optB88-vdW is close kin to rev-vdW-DF2, so their agreement shows little. RPBE has no dispersion, so it binds large fragments too weakly, to the slab and to each other. A star marks what is adsorbed. Energies are electronic, with no zero-point energy unless they say so. PET-MAD ran with D3 dispersion. The slab is Al32Ir32, with its lowest 32 atoms held, in a cell of 1.02 nm² by 25 Å, with a dipole correction. Its k-mesh is 2×2 shifted for structures and 3×3 for energies, which are extrapolated from a Gaussian smearing of 0.2 eV. Each energy had a search for lower electronic states. rev-vdW-DF2's also tested for a magnet, and the other methods have spin only where it found one. In a bond or a structure the slab's atoms are marked (s) and the layer's (l), and z is from the slab's highest atom under the layer alone. Atoms count as bonded within 1.22 times the sum of their covalent radii plus 0.1 Å, and hollows of different stacking aren't told apart. Wavenumbers are with the slab held still, so by the reduced mass the stretch of a bond to one of its atoms is too low, by up to about half where that atom is much the lighter. The layer is held still too, so the stretch of a heavy atom's bond to one of its light atoms can be several times too low. The layer's copies are spectators, and whatever the equation names is added to them. Every structure has that same count, which stay whole on the slab but are arranged anew, and its energy is taken against the layer alone, as its own search arranged it, which needn't be the lowest way. What is added can squeeze the spectators into the rest of a small cell, which can cost more than on a wide face at this coverage. Only a metal atom that is added, bare or in a complex, may bond to spectators, and not if one of its ligands is their like. Any other bond to one counts as another species, and so as another step. Whether such a layer would form, or last at a process's temperature, isn't tested here.", "the_layer_alone_in_rev-vdW-DF2": {"copies_by_their_bonds": {"P to 1 Ir": 3}}, "known_errors": ["Against 9 binding energies of H, O and small molecules on Ru, Rh and Ir, derived from measurements, the mean absolute error was 0.33 eV (29% of the mean size) in rev-vdW-DF2, 0.49 (43%) in r²SCAN+rVV10, 0.33 (29%) in optB88-vdW and 0.29 (25%) in RPBE. In rev-vdW-DF2, all of them were too strong. RPBE's error is mostly that of NH₃ and two alkanes, which it binds too weakly or not at all. In rev-vdW-DF2, 7 differences between them of over 0.2 eV (0.61 on average) were 25% off, and 100% had the right sign. So rev-vdW-DF2 missed our pass mark (0.2 eV and 25%, with differences under 50% off and 85% right in sign). Trends between faces are barely tested. No measured case had a halogen, a precursor or a large ligand, or was on Mo or a compound.", "In all 26 whole reactions that were checked against tabulated enthalpies (of metal halides, carbonyls and RuO₄), all four methods put the way from the gaseous precursor to the film too far uphill, by a mean 1.6 to 1.9 eV a molecule (47% to 57% of the mean size). Their spread doesn't show this error, and how it's shared among the steps is unknown.", "That check is of clean faces. Among spectators only two values were checked, water's binding among O on Ru and CO's barrier to burning among O on Rh (with 0.44 of a layer, against the measured 0.5), and the mean absolute error was 0.18 eV (20% of the mean size) in rev-vdW-DF2, 0.33 (37%) in r²SCAN+rVV10, 0.18 (21%) in optB88-vdW and 0.27 (30%) in RPBE. These are too few for a pass.", "A lower arrangement may exist. A fragment that is no step's reactant has seldom had such a start.", "Of 161 random states and tops on covered faces, a search twice as long from another seed found one lower by over 0.1 eV for 29 (18%), by 1.12 eV at most, and only a higher one for 25. It found one for 1 of the 2 that had none.", "In 14 random cases with no spin in the narrower cells, VASP's r²SCAN+rVV10 gave the saddles' heights over their two ends within 0.008 eV of this program's on average (1.0% of their mean size), and 0.04 eV at worst."], "search": "The learned potential PET-MAD relaxed 56 starts, and then 32 changes to the lowest. The starts brought the free molecule down onto the layer or into a hole in it, or took its poses from the clean face, so a lower form may lie behind a barrier. Some were set aside, as it broke up (6 starts); a spectator broke up (2 starts). Another learned potential relaxed the lowest again. DFT relaxed 6 of the proposed structures.", "reaction": "Al(CH3)2Cl(g) → Al(CH3)2Cl*", "its_energy_eV": {"covered": {"rev-vdW-DF2": -1.66, "r²SCAN+rVV10": -2.02, "optB88-vdW": -1.66, "RPBE": -0.02, "range": "2.00 eV, 149% of their mean size (0.36 eV without RPBE)", "signs": "too near zero to tell"}, "clean": {"rev-vdW-DF2": -1.93, "r²SCAN+rVV10": -2.2, "optB88-vdW": -1.87, "RPBE": -0.87}}, "rise_from_the_clean_face_eV": {"rev-vdW-DF2": 0.27, "r²SCAN+rVV10": 0.19, "optB88-vdW": 0.21, "RPBE": 0.84, "range": "0.65 eV, 172% of their mean size (0.08 eV without RPBE)", "signs": "agree"}, "entrance": "PET-MAD pressed the molecule through the layer onto the slab and lifted it off in several ways, and DFT relaxed only the highest point of the lowest one or two, with the height of its centre held and springs that keep its bonds from stretching far, which can raise it. A point whose layer then moved by over 0.8 Å is passed over, so the easiest way in may be lower. It lay 4.8 Å from the slab, and at -0.22 eV against the free molecule in rev-vdW-DF2. So no clear barrier over the gas was seen, but the potential may hide one further in.", "in_rev-vdW-DF2": {"bonded": "Al to 2 Al and 2 Ir; C to 1 Ir; Cl to 1 Al", "bonded_on_the_clean_face": "Al to 2 Al and 2 Ir; C to 1 Ir; Cl to 1 Al", "bonds_to_the_slab_Å": {"Al1–Ir(s)": [2.45, 2.81], "Al1–Al(s)": [2.91, 3.0], "C2–Ir(s)": [2.21], "Cl10–Al(s)": [2.59]}, "own_bonds_Å": {"Al1–C6": 1.96, "Al1–Cl10": 2.25}, "bader_charge_e": 0.42, "bader_charges_e": {"Al1": 2.14, "C2": -0.27, "C6": -0.72, "Cl10": -0.82}, "work_function_eV": {"the_layer_alone": 5.23, "with_it": 5.13}, "wavenumbers_cm-1": "80 83 100 121 131 144 164 174 195 224 269 379 414 632 653 666 729 766 1183 1206 1397 1401 1414 1423 2878 2948 2988 3014 3049 3058", "to_the_nearest_spectators_Å": ["H4–F(l) 2.28", "Al1–F(l) 3.38", "Cl10–P(l) 3.39"], "structure_Å": "Al1 0.00 0.00 2.02; C2 1.45 2.24 2.12; H3 2.04 3.17 2.14; H4 2.06 1.50 2.67; H5 0.54 2.45 2.68; C6 0.86 -0.77 3.60; H7 0.09 -1.35 4.13; H8 1.24 0.00 4.28; H9 1.68 -1.46 3.36; Cl10 -1.76 1.19 2.75; Al(s) -1.61 1.59 0.19; Al(s) 1.93 -0.89 -0.10; Ir(s) -0.65 -0.81 -0.20; Ir(s) 1.09 1.65 0.02; F(l) 4.07 0.46 2.94; F(l) -1.99 -2.50 3.11; P(l) -2.38 4.46 2.13"}, "doubts": ["Some of these results are doubtful; see the notes after them."], "notes_on_the_results": {"doubts": ["Al(CH3)2Cl* is 0.19 eV higher in rev-vdW-DF2 in the lowest pose found with no bond past the usual limit.", "On PET-MAD 6 of 56 starts of Al(CH3)2Cl* broke up, so it may split where it reaches the slab, as most of those starts put it in a ready hole in the layer. Its state is only the lowest that stayed whole."]}, "run_times": ["a search for a fragment's layers with the learned potential PET-MAD (96 atoms): 1,671 s on 16 vCPUs (AMD EPYC).", "anneals by molecular dynamics, and relaxations with a learned potential, and not DFT (76 atoms): 103 s on one shared H100.", "relaxations with a learned potential, and not DFT, 2 runs (76 to 86 atoms): 1 s each on one shared H100.", "rev-vdW-DF2 relaxation of a slab in our DFT code, 11 runs (76 to 86 atoms): 43 to 222 s each on 16 vCPUs (AMD EPYC, Intel Xeon).", "rev-vdW-DF2 single point on a slab in our DFT code, with a search for lower electronic states, 7 runs (76 to 86 atoms): 18 to 708 s each on 16 vCPUs (AMD EPYC, Intel Xeon).", "a search for a fragment's poses with the learned potential PET-MAD (74 atoms): 494 s on 16 vCPUs (AMD EPYC).", "a search for a fragment's poses among spectators with the learned potential PET-MAD (86 atoms): 521 s on 16 vCPUs (Intel Xeon).", "r²SCAN+rVV10 single point on a slab in our DFT code, with a search for lower electronic states, 4 runs (76 to 86 atoms): 124 to 322 s each on 16 vCPUs (AMD EPYC, Intel Xeon).", "optB88-vdW single point on a slab in our DFT code, with a search for lower electronic states, 4 runs (76 to 86 atoms): 47 to 118 s each on 16 vCPUs (AMD EPYC, Intel Xeon).", "RPBE single point on a slab in our DFT code, with a search for lower electronic states, 4 runs (76 to 86 atoms): 43 to 85 s each on 16 vCPUs (Intel Xeon).", "rev-vdW-DF2 force constants of an adsorbate by finite differences in our DFT code, 2 runs (86 atoms): 518 to 698 s each on 16 vCPUs (Intel Xeon).", "rev-vdW-DF2 relaxation with a molecule's height held in our DFT code, with the learned potential PET-MAD choosing the steps, 2 runs (86 atoms): 72 to 76 s each on 16 vCPUs (Intel Xeon)."]}